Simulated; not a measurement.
{"formula": "Rb4CeAc3S8", "space_group": "R-3m", "property": "magnetic ordering temperature, exchange couplings and magnons", "method": {"name": "r²SCAN+rVV10 fit to collinear orders' energies, with a classical Monte Carlo", "program": "The DFT code and UppASD 6.0.2", "known_error": "Our tests had too few crystals with such spins to give its error."}, "notes": ["These values belong to the calculated collinear order, which may well not be the real one, and another order would have others.", "The couplings are from the energies of collinear orders, with the relaxed crystal held. 6 runs were made, in cells of up to 32 atoms. The k-meshes have 12 to 16 points.", "The remaining notes are on the crystal's structure and ground state.", "r²SCAN leaves the 4f electron of trivalent Ce at the Fermi level, which can make an insulator a metal. A partly filled 4f shell has several states in r²SCAN, and a calculation can end in one that is up to 0.1 eV per atom above the lowest.", "r²SCAN+rVV10 can choose the wrong magnetic order, or give one to a crystal that really has none."], "caution": "Some of these results are doubtful; see the notes after them.", "values": {"curie_temperature_K": null}, "structure": {"cell": {"a": 8.777, "c": 22.855}, "sites": [["Rb", "3a", 0, 0, 0], ["Rb", "9e", 0.5, 0, 0], ["Ce", "3b", 0, 0, 0.5], ["Ac", "9d", 0.5, 0, 0.5], ["S", "6c", 0, 0, 0.2362], ["S", "18h", 0.1622, 0.8378, 0.5679]], "relaxed_in": "r²SCAN+rVV10", "starting_structure": "a calculated one from the Alexandria database"}, "ground_state": {"method": "r²SCAN+rVV10", "program": "dft", "energy_above_hull_meV_per_atom": 5, "magnetic_order": "ferromagnetic", "kind_of_order_is_decided_in_this_method": false}, "notes_on_the_results": {"notes": ["Because of the f moments of Ce, none of the figures below is given as a value.", "They are fitted to E = −Σ J e·e over pairs of unit vectors, so a positive J favours parallel spins. There are 2 couplings, out to 9.1 Å, which take in those of longer bonds. The fit misses the energies by 0.00 meV per spin, where those energies span 0.04 meV per spin. The spins are Ce 1.0 μB, by the orders' net moments. Spin–orbit coupling is left out, and the functional describes the f moments of Ce badly, so what follows may be far from the truth.", "No coupling reaches 0.01 meV, so its spins are as good as free, and there are no values.", "The remaining notes are on the crystal's structure and ground state.", "The magnetic order is undecided, since the lowest states are too close to rank with confidence. The spins lie 8.8 Å or more apart and hardly couple, so they would be paramagnetic at all but the lowest temperatures.", "Beside the open 4f shell of trivalent Ce, the gap in r²SCAN+rVV10 usually opens at the 4f levels, and one of this size was typically a third of HSE06's in our tests."]}, "run_times": {"this_property": ["r²SCAN+rVV10 single point, 6 runs (32 atoms, spin-polarised): from 50 s (16 k-points) to 2.3 min (15 k-points) on 16 vCPUs (Intel Xeon), summing to 7.8 min."]}}